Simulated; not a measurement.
{"formula": "LaMgSn", "space_group": "I4/mmm", "property": "relaxed structure and formation energy", "method": {"name": "r²SCAN", "program": "dft", "known_error": "On alloys and other crystals with few anions or none in our tests, it missed measured formation enthalpies by 0.05 eV per atom and volumes by 1.5% on average. Its competing phases and elements may have used any of our builds. Put on one zero, their energies agreed within 0.13 meV per atom in nine of ten, but about one magnetic run in fifty ended in another state."}, "notes": ["A learned potential took the relaxation's first steps, and DFT finished it. No distortion of lower symmetry was looked for, except any that an order of spins or orbitals brings, so the crystal may be unstable against one.", "The values with spin–orbit coupling rest on a further run, with no atom moved. All the others leave it out.", "The hull is built from a list of measured and predicted phases of these elements, in the same method. Most of those were relaxed by a learned potential and then loosely by DFT, which in a few left the potential's cell as it was.", "The states at the Fermi level are averaged over about 0.1 eV.", "The formation energy is relative to double hcp La, hcp Mg and grey Sn.", "r²SCAN puts grey tin, the reference for Sn, about 0.1 eV per atom too far below white tin, the metal (against the real difference in Mehl et al., arXiv:2010.07168). So a metal's formation energy can be about 0.1 eV too high for each Sn atom, as our fit to measured intermetallics also finds, with a wide scatter. That changes its energy above the hull only where elemental Sn is a competing phase."], "caution": "Some of these results are doubtful; see the notes after them.", "values": {"formation_energy_eV_per_atom": -0.706, "energy_above_hull_meV_per_atom": 0, "cohesive_energy_eV_per_atom": 3.67, "band_gap_eV": 0.0, "states_at_fermi_level_per_eV_per_atom": 0.54, "unenhanced_sommerfeld_coefficient_mJ_per_K2_per_mol_of_atoms": 1.28, "density_g_per_cm3": 5.38, "volume_Å3_per_atom": 28.99, "magnetic_order": "none", "formation_energy_with_spin_orbit_eV_per_atom": -0.71, "band_gap_with_spin_orbit_eV": 0.0, "states_at_fermi_level_with_spin_orbit_per_eV_per_atom": 0.52, "dimensions_of_bonding": 3, "is_polar": false, "nearest_neighbours_Å": {"Mg–Sn": 3.14, "La–Sn": 3.29}, "neighbours": {"La": "5 Sn (4 at 3.29 and 1 at 3.41 Å) and 4 Mg at 3.56 Å", "Mg": "4 Sn at 3.14 Å, 4 Mg at 3.24 Å and 4 La at 3.56 Å", "Sn": "4 Mg at 3.14 Å and 5 La (4 at 3.29 and 1 at 3.41 Å)"}, "lowest_mixture_of_other_formulas": [{"formula": "La2MgSn2", "space_group": "P4/mbm", "share_of_atoms": 0.714, "formation_energy_eV_per_atom": -0.797, "structure_is_by_analogy": true}, {"formula": "La2Mg17", "space_group": "P6_3/mmc", "share_of_atoms": 0.151, "formation_energy_eV_per_atom": -0.093, "structure_is_from": "the Materials Project"}, {"formula": "La4Mg7Sn6", "space_group": "C2/m", "share_of_atoms": 0.135, "formation_energy_eV_per_atom": -0.622, "structure_is_by_analogy": true}], "energy_above_that_mixture_meV_per_atom": -39}, "structure": {"cell": {"a": 4.582, "c": 16.571}, "sites": [["La", "4e", 0, 0, 0.1646], ["Mg", "4c", 0, 0.5, 0], ["Sn", "4e", 0, 0, 0.3703]], "relaxed_in": "r²SCAN", "before_relaxation": {"source": "a calculated one from the Alexandria database", "space_group": "I4/mmm", "cell": {"a": 4.583, "c": 16.519}, "sites": [["La", "4e", 0, 0, 0.1649], ["Mg", "4c", 0, 0.5, 0], ["Sn", "4e", 0, 0, 0.3697]]}}, "notes_on_the_results": {"notes": ["Learned potentials relaxed some other structures of this formula and put them higher, and DFT didn't calculate them, so one may still be lower. The nearest are in space groups Pnma and P6_3/mmc, and are estimated to lie about 25 and 40 meV per atom higher.", "The relaxed crystal is itself among the listed phases, one built by analogy with a form of PrMgSn.", "No lower state came from starting with parallel or opposed spins. The first, coarse run had moments, which died in the relaxation."]}, "run_times": {"relaxation_and_ground_state": ["The learned potential PET-MAD, first guess at the structure, which DFT may not use (6 atoms): 14 s on 4 vCPUs (AMD EPYC).", "r²SCAN single point, 10 runs: from 6 s (6 atoms, 243 k-points, light settings) to 25 s (12 atoms, 128 k-points, spin-polarised, light settings) on 4 vCPUs (AMD EPYC), summing to 2.1 min.", "r²SCAN single point, 2 runs (12 atoms, 128 k-points, spin-polarised, light settings): 5 to 9 s each on 16 vCPUs (AMD EPYC).", "r²SCAN relaxation, 2 runs (6 atoms, 243 k-points, spin-polarised, 6 steps): 12 to 14 s each on 16 vCPUs (AMD EPYC).", "r²SCAN single point with band energies (6 atoms, 243 k-points, bands at 128 k-points): 12 s on 4 vCPUs (AMD EPYC).", "r²SCAN single point with density of states (6 atoms, 147 k-points, 1,176-point k-mesh for the density of states): 15 s on 4 vCPUs (AMD EPYC).", "r²SCAN+SOC single point with density of states (6 atoms, 147 k-points, 1,176-point k-mesh for the density of states): 12 s on 16 vCPUs (AMD EPYC).", "Together these used 25 vCPU-minutes."]}}